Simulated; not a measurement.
{"formula": "Rb2SnTe5", "space_group": "I4/mcm", "property": "band gap under pressure", "method": {"name": "r²SCAN+rVV10, from cells of slightly less and more volume with the shape and atoms relaxed, at 0 K", "program": "dft", "known_error": "In our tests of r²SCAN on nine mostly stiff crystals without moments, the gap's dE/d ln V was on average 1.0 eV from the measured one and its dE/dP 7 meV per GPa, though a soft crystal's error per GPa can be many times that."}, "notes": ["The slopes leave out spin–orbit coupling, which can change them.", "The remaining notes are on the crystal's structure and ground state.", "Without spin–orbit coupling, a narrow gap in r²SCAN+rVV10 of a compound of Sb, Te, Hg or Tl can be too wide as well as too narrow."], "structure": {"cell": {"a": 8.676, "c": 15.517}, "sites": [["Rb", "4a", 0, 0, 0.25], ["Rb", "4c", 0, 0, 0], ["Sn", "4b", 0, 0.5, 0.25], ["Te", "4d", 0, 0.5, 0], ["Te", "16l", 0.1769, 0.6769, 0.1369]], "relaxed_in": "r²SCAN+rVV10", "starting_structure": "a calculated one from the Materials Project"}, "values": {"gap_slope_with_pressure_meV_per_GPa": -85.5, "gap_slope_with_log_volume_eV": 1.67, "least_direct_gap_slope_with_log_volume_eV": 1.67, "hydrostatic_bulk_modulus_GPa": 19.6}, "ground_state": {"method": "r²SCAN+rVV10", "program": "dft", "energy_above_hull_meV_per_atom": 0, "band_gap_eV": 0.81, "band_gap_with_spin_orbit_eV": 0.76, "magnetic_order": "none"}, "notes_on_the_results": {"notes": ["With 2% less and more volume (steps of 0.02 in ln V), and the shape and atoms relaxed, the pressure changes by +0.42 and −0.37 GPa, which is a bulk modulus of 19.6 GPa. Each 1% of volume changes a by 0.40% and c by 0.20%.", "The r²SCAN+rVV10 gap changes by −33 meV when squeezed and by +34 meV when stretched, so dE/d ln V is 1.67 eV and dE/dP is −85.5 meV per GPa.", "The gap stays direct, so the least direct gap has nearly the same slope.", "The remaining notes are on the crystal's structure and ground state.", "The crystal's relaxation began in space group I4cm with 16 atoms in the primitive cell, and ended within 0.03 Å of the higher symmetry of space group I4/mcm."]}, "run_times": {"this_property": ["r²SCAN+rVV10 relaxation in a fixed cell, 5 runs (16 atoms, 75 k-points): from 9 s (1 step) to 32 s (5 steps) on 16 vCPUs (AMD EPYC), summing to 1.7 min.", "r²SCAN+rVV10 single point with band energies, 3 runs (16 atoms, 36 k-points, bands at 16 k-points): 9 to 14 s each on 16 vCPUs (AMD EPYC), summing to 34 s.", "Together these used 37 vCPU-minutes."]}}